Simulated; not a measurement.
{"formula": "RbKCO3", "space_group": "C2/c", "property": "electric field gradients and quadrupole couplings", "method": {"name": "r²SCAN", "program": "dft", "known_error": "In our tests on 74 crystals, 83 quadrupole couplings of various elements lay typically 10% from the measured ones, and within 25% four times in five, though small ones can be far off."}, "notes": ["The gradients are for atoms at rest. Vzz is the tensor's principal value of largest size. A coupling is the size of eQVzz/h, for the isotope's tabulated quadrupole moment Q (Stone, IAEA, INDC(NDS)-0833, 2021). A site's number counts its element's sites in the structure's order.", "The remaining notes are on the crystal's structure and ground state.", "The gap in r²SCAN is typically 20 to 30% too narrow, by our tests."], "caution": "Some of these results are doubtful; see the notes after them.", "structure": {"cell": {"a": 5.828, "b": 10.193, "c": 6.679, "beta": 97.56}, "sites": [["Rb", "4e", 0, 0.332, 0.25], ["K", "4a", 0, 0, 0], ["C", "4e", 0, 0.6654, 0.25], ["O", "4e", 0, 0.7922, 0.25], ["O", "8f", 0.1787, 0.3978, 0.705]], "relaxed_in": "r²SCAN", "starting_structure": "a calculated one, made by putting other elements into a structure from the Materials Project or the Crystallography Open Database and relaxing it with the learned potential PET-OMat"}, "values": {"sites": {"Rb": {"Vzz_1e21_V_per_m2": 6.98, "asymmetry": 0.1, "isotope": "87Rb", "quadrupole_coupling_size_MHz": 22.5, "highest_NQR_line_MHz": 11.3}, "K": {"Vzz_1e21_V_per_m2": 0.62, "asymmetry": 0.52, "Vzz_axis": "at 60° to its shortest bond (to O)", "isotope": "39K", "quadrupole_coupling_size_MHz": 0.903, "highest_NQR_line_MHz": 0.472}, "C": {"Vzz_1e21_V_per_m2": 3.07, "asymmetry": 0.0}, "O1": {"Vzz_1e21_V_per_m2": -12.6, "asymmetry": 0.9, "isotope": "17O", "quadrupole_coupling_size_MHz": 7.81, "highest_NQR_line_MHz": 2.1}, "O2": {"Vzz_1e21_V_per_m2": -12.4, "asymmetry": 0.95, "isotope": "17O", "quadrupole_coupling_size_MHz": 7.68, "highest_NQR_line_MHz": 2.05}}}, "ground_state": {"method": "r²SCAN", "program": "dft", "energy_above_hull_meV_per_atom": 0, "magnetic_order": "none"}, "notes_on_the_results": {"notes": ["Where the asymmetry is near 1, Vzz's sign and axis say little."]}, "run_times": {"this_property": ["r²SCAN single point with electric field gradients (12 atoms, 245 k-points): 28 s on 4 vCPUs (Intel Xeon)."]}}